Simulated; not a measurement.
{"formula": "KSrCrO4", "space_group": "Pnma", "property": "magnetic ordering temperature, exchange couplings and magnons", "method": {"name": "r²SCAN+U (U = 1 eV on Cr) fit to collinear orders' energies, with a classical Monte Carlo", "program": "The DFT code and UppASD 6.0.2", "known_error": "On oxides and fluorides with a U it was mostly too low, and came within a quarter of the measured ordering temperature for 7 of 9 in our first test but only 1 of 11 in a second, where it gave 0.1 to 2 times the measured one, and it was far too high for a ferromagnetic iodide."}, "notes": ["These values belong to the calculated collinear order, which may well not be the real one, and another order would have others.", "The couplings are from the energies of collinear orders, with the relaxed crystal held. 21 runs were made, in cells of up to 56 atoms. The k-meshes have 24 to 54 points.", "The Curie–Weiss temperature is much rougher than an ordering temperature, and can have the wrong sign where couplings compete.", "A coupling's neighbours are the number of such pairs that an atom of its first site has, on average.", "With the same couplings, quantum spins S would have mean-field and Curie–Weiss temperatures (S + 1)/S times as large as these classical ones.", "With a U the couplings and magnons may still be too strong. Classical spins order too low, which can hide that in the temperature.", "The remaining notes are on the crystal's structure and ground state.", "r²SCAN+U can choose the wrong magnetic order, or give one to a crystal that really has none."], "caution": "The crystal's structure or ground state is in some doubt; see the notes after the results.", "values": {"curie_temperature_K": 3.8, "mean_field_temperature_K": 5.2, "curie_weiss_temperature_K": 5.2, "model_keeps_the_order": true, "magnon_bandwidth_meV": 6.0, "spin_wave_stiffness_meV_Å2": 12, "exchange_stiffness_pJ_per_m": 0.05, "mean_spins_with_what_they_induce_μB": {"Cr": 1.0}, "chief_couplings": [{"pair": "Cr–Cr", "distance_Å": 4.69, "neighbours": 2, "J_meV": 0.23}, {"pair": "Cr–Cr", "distance_Å": 4.99, "neighbours": 2, "J_meV": 0.0}, {"pair": "Cr–Cr", "distance_Å": 5.27, "neighbours": 2, "J_meV": 0.18}, {"pair": "Cr–Cr", "distance_Å": 5.75, "neighbours": 2, "J_meV": -0.17}, {"pair": "Cr–Cr", "distance_Å": 5.77, "neighbours": 4, "J_meV": 0.17}, {"pair": "Cr–Cr", "distance_Å": 7.61, "neighbours": 4, "J_meV": 0.04}, {"pair": "Cr–Cr", "distance_Å": 7.61, "neighbours": 2, "J_meV": -0.01}]}, "structure": {"cell": {"a": 7.418, "b": 5.746, "c": 9.977}, "sites": [["K", "4c", 0.1517, 0.25, 0.0801], ["Sr", "4c", 0.4973, 0.25, 0.8026], ["Cr", "4c", 0.2234, 0.25, 0.4173], ["O", "4c", 0.3111, 0.25, 0.5755], ["O", "4c", 0.4984, 0.25, 0.0637], ["O", "8d", 0.2091, 0.5102, 0.8309]], "relaxed_in": "r²SCAN+U (U = 1 eV on Cr)", "starting_structure": "a calculated one from the Materials Cloud three-dimensional crystals database, as copied in the data set Massive Atomic Diversity"}, "ground_state": {"method": "r²SCAN+U", "program": "dft", "energy_above_hull_meV_per_atom": 6, "magnetic_order": "ferromagnetic", "kind_of_order_is_decided_in_this_method": false}, "notes_on_the_results": {"notes": ["They are fitted to E = −Σ J e·e over pairs of unit vectors, so a positive J favours parallel spins. There are 10 couplings, out to 9.4 Å, which take in those of longer bonds. Of the couplings, 3 are too small to tell from none, and taken as none. The fit misses the energies by 0.00 meV per spin, where those energies span 1.5 meV per spin.", "All of one atom's couplings add up to: Cr +1.33 meV.", "In the model this order is stable against every small turn, so no spiral, canting or other order lies lower.", "The magnons are from linear spin-wave theory without anisotropy. Their stiffness is the geometric mean of three principal values that run from 7.1 to 20 meV Å².", "The remaining notes are on the crystal's structure and ground state.", "The crystal lies 6 meV per atom above another structure of this formula, one built by analogy with a form of KSrVO₄, in space group P2_12_12_1.", "The magnetic order is undecided, since the lowest states are too close to rank with confidence.", "The gap depends on the order: in r²SCAN+U and on the same k-points, another state, with opposed spins and no net moment, has a gap that is 0.31 eV wider.", "In our tests on oxides of tetravalent or pentavalent Cr, so narrow a gap in r²SCAN with a U was typically a quarter of HSE06's. So it may be several times too narrow, though the only one that we could set against measurement was too wide."]}, "run_times": {"this_property": ["r²SCAN+U single point, 21 runs (spin-polarised): from 18 s (28 atoms, 54 k-points) to 46 s (56 atoms, 24 k-points) on 16 vCPUs (AMD EPYC), summing to 11 min.", "UppASD, classical Heisenberg Monte Carlo temperature scan with the model's ground state and spin waves (4 spins and 36 couplings per cell, supercells of some thousands of spins): 26 s on 16 vCPUs (AMD EPYC).", "Together these used 3.1 vCPU-hours."]}}